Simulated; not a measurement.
{"formula": "Sc8CoCu2", "space_group": "C2/m", "property": "electric field gradients and quadrupole couplings", "method": {"name": "r²SCAN", "program": "dft", "known_error": "In our tests on 74 crystals, none a known magnet or with a U, 83 quadrupole couplings lay typically 10% from the measured ones, but small ones can be far off, and in four salts with nearly degenerate d orbitals Fe's Mössbauer splittings were mostly 1.6 to 3 times too large."}, "notes": ["The gradients are for atoms at rest. Vzz is the tensor's principal value of largest size. A coupling is the size of eQVzz/h, for the isotope's tabulated quadrupole moment Q (Stone, IAEA, INDC(NDS)-0833, 2021). A site's number counts its element's sites in the structure's order.", "The gradients are those of the magnetic state, whose order, uneven filling of the orbitals or slight distortion can give a site a gradient or an asymmetry that the structure's symmetry forbids. Where it makes a site's atoms differ, the largest is given. An NQR line leaves out the hyperfine field of that order, which would split it.", "The remaining notes are on the crystal's structure and ground state.", "r²SCAN puts the magnetic metals Cr, Fe and Co too low in energy beside many of their compounds, so one that has been made can seem unstable, most of all where that element is among its competing phases.", "r²SCAN can give a metal moments that are too large, or that the real one lacks, and can choose the wrong order."], "caution": "Some of these results are doubtful; see the notes after them.", "structure": {"cell": {"a": 15.764, "b": 4.738, "c": 6.216, "beta": 108.69}, "sites": [["Sc", "4i", 0.0935, 0, 0.442], ["Sc", "4i", 0.1663, 0, 0.9716], ["Sc", "4i", 0.3041, 0, 0.6929], ["Sc", "4i", 0.47, 0, 0.2084], ["Co", "2a", 0, 0, 0], ["Cu", "4i", 0.3173, 0, 0.2922]], "relaxed_in": "r²SCAN", "starting_structure": "a calculated one from the Alexandria database"}, "values": {"sites": {"Sc1": {"Vzz_1e21_V_per_m2": -1.78, "asymmetry": 0.58, "isotope": "45Sc", "quadrupole_coupling_size_MHz": 9.48, "highest_NQR_line_MHz": 1.96}, "Sc2": {"Vzz_1e21_V_per_m2": -2.21, "asymmetry": 0.08, "isotope": "45Sc", "quadrupole_coupling_size_MHz": 11.7, "highest_NQR_line_MHz": 2.51}, "Sc3": {"Vzz_1e21_V_per_m2": -0.83, "asymmetry": 0.62, "isotope": "45Sc", "quadrupole_coupling_size_MHz": 4.42, "highest_NQR_line_MHz": 0.909}, "Sc4": {"Vzz_1e21_V_per_m2": 1.36, "asymmetry": 0.16, "isotope": "45Sc", "quadrupole_coupling_size_MHz": 7.25, "highest_NQR_line_MHz": 1.55}, "Co": {"Vzz_1e21_V_per_m2": -2.73, "asymmetry": 0.61, "isotope": "59Co", "quadrupole_coupling_size_MHz": 27.7, "highest_NQR_line_MHz": 5.69}, "Cu": {"Vzz_1e21_V_per_m2": -4.06, "asymmetry": 0.43, "Vzz_axis": "along b", "isotope": "63Cu", "quadrupole_coupling_size_MHz": 21.6, "highest_NQR_line_MHz": 11.1}}}, "ground_state": {"method": "r²SCAN", "program": "dft", "energy_above_hull_meV_per_atom": 2, "magnetic_order": "ferromagnetic"}, "notes_on_the_results": {"notes": ["By Löwdin's projections, Cu's d orbitals hold 9.64 electrons, and dxy + dx²−y² − (dxz + dyz)/2 − dz² is +0.01, with z along the axis of Vzz. These counts move charge from anions to cations, so they compare only between sites with like neighbours, and to about 0.03 electron. A positive imbalance makes Vzz more positive, but uneven p orbitals, which aren't counted, often outweigh it.", "At Sc1, Sc2, Sc3, Sc4 and Co, a coarser mesh of k-points may change the gradient by up to a quarter, or by 0.04 × 10²¹ V/m² where it is small."]}, "run_times": {"this_property": ["r²SCAN single point with electric field gradients, 2 runs (11 atoms, spin-polarised): 85 s (432 k-points) and 2.5 min (960 k-points) on 16 vCPUs (AMD EPYC).", "r²SCAN single point (11 atoms, 576 k-points, spin-polarised): 1.8 min on 16 vCPUs (AMD EPYC).", "Together these used 91 vCPU-minutes."]}}